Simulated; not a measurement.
{"formula": "La2ZnPdO6", "space_group": "P2_1/c", "property": "point defect", "of": {"defect": "La on Zn's site"}, "method": {"name": "r²SCAN supercell at one k-point, searched from several starting structures in PBEsol, corrected for its size, and set against HSE06's band edges", "program": "VASP 6.6.1, with our DFT code for the band edges and the permittivity, and pydefect 0.10.1 for the correction"}, "notes": ["Charges from +1 to −1 were calculated, in a supercell of 80 atoms whose images lie 11.2 Å apart. There, at one mean-value k-point, away from Γ, VASP relaxed eight defect structures with PBEsol, and then, with r²SCAN, the best at each charge that the defect held. A relaxation stops, often at its first step in the second functional, once it is predicted to gain under 4 meV more in the first or 8 meV in the second, and that gain is counted. One that runs out of steps may have up to 50 meV left. The size correction (after Kumagai and Oba) uses a static permittivity of 22 to 23 by axis.", "Only the nearest neighbours are listed, so longer bonds may be left out. In such a compound of Pd, HSE06's gap may be too wide as well as too narrow, and the levels' depths err with it. The edges' error also passes into the formation energies of charged states, and of those with a shallow or localised carrier.", "The remaining notes are on the crystal's structure and ground state.", "The gap of an oxide of Zn, Cd, In or tetravalent Sn in r²SCAN is often half the real one."], "caution": "Some of these results are doubtful; see the notes after them.", "values": {"host_band_gap_eV": 2.94, "stable_charges": [1, 0], "further_charges_may_be_stable": true, "transition_levels": [{"charges": "+1/0", "above_valence_band_eV": null, "below_conduction_band_eV": null}], "formation_energy_with_fermi_level_at_valence_band_top_eV": {"+1": 0.56, "0": null}, "formation_energy_with_fermi_level_in_mid_gap_eV": 2.03, "growth_for_these_energies": {"chemical_potentials_from_elements_at_0_K_eV": {"La": -7.79, "Zn": -2.33}, "in_equilibrium_with": ["solid ZnO from the Materials Project", "solid La₂Pd₂O₅ from the Materials Project", "solid La₂O₃ from the Materials Project"]}, "unpaired_electrons": {"+1": 0, "0": 1}}, "structure": {"cell": {"a": 5.583, "b": 5.652, "c": 9.673, "beta": 125.22}, "sites": [["La", "4e", 0.2594, 0.0451, 0.7496], ["Zn", "2a", 0, 0, 0], ["Pd", "2d", 0.5, 0, 0.5], ["O", "4e", 0.169, 0.0186, 0.253], ["O", "4e", 0.2573, 0.7064, 0.0448], ["O", "4e", 0.3409, 0.213, 0.0456]], "relaxed_in": "r²SCAN", "starting_structure": "a calculated one from the Alexandria database"}, "ground_state": {"method": "r²SCAN", "program": "our DFT code", "energy_above_hull_meV_per_atom": 0, "magnetic_order": "none"}, "notes_on_the_results": {"notes": ["Aligned by the mean electrostatic potential, HSE06's valence-band top lies 0.97 eV below r²SCAN's, and its conduction-band bottom 0.30 eV above r²SCAN's, whose gap is 1.67 eV with the supercell's settings. Unless it is said below, a deep level stays put while those edges move, so its depth changes by that edge's shift.", "It isn't known whether the defect can turn negative.", "At a charge of +1, it has 6 O at 2.26 Å, where Zn had 6 O at 2.07 Å. At a charge of 0 the defect has the localised electron. 44% of its orbital is on one Pd, with 21% in all on two O nearby. The Pd's 6 bonds to O, of 1.94 to 2.03 Å, lengthen by between 0.00 and 0.15 Å.", "By these energies the crystal can't form from O₂ at 1000 K and 1 bar (−1.10 eV for O), so the growth that needs the least of that gas is taken, whether or not it is the best.", "The following capture's numbers are only for information, and aren't settled, since the energy of one of its two charges isn't. At a charge of 0 the defect can capture a hole from the valence-band top, which frees 2.59 eV. The atoms then move, by 2.1 amu^½ Å in mass-weighted distance, and give 0.60 eV to phonons, so the emission peaks at 2.00 eV. Of that relaxation, 0.13 eV is the correction for the cell's size, mostly for the ions' polarisation beyond it. The motion and its forces are only those within the cell. By the forces that set off that motion, the phonons' mean energy is 55 meV, and so the Huang–Rhys factor is 11. That makes the band 0.43 eV wide at half its height in the cold, and 0.48 eV at 300 K. The two states' parabolas cross 1.7 eV up, which is the classical barrier to capture without light. Any error in HSE06's gap passes into these energies.", "Where La has a partly filled d or f shell, its levels are less sure, since r²SCAN misplaces such a shell. At a charge of −1 the extra electrons spread widely from each of the search's usual starting structures that settled in PBEsol, whose conduction band lies too low. So three distorted starting structures were relaxed again at a k-point where that band lies 0.17 eV higher. None gave a settled structure with those electrons localised in the gap. A DX centre isn't ruled out.", "At a charge of 0 the electron is loosely trapped. In our tests such ones came out up to 1.1 eV deeper than in HSE06, so that charge's energy and levels aren't settled.", "These numbers aren't settled, and are only for information. With the Fermi level at the valence-band top, the formation energy came out at 3.15 eV at a charge of 0. A localised carrier's energy is from an orbital of the distorted cell without it, and moves with its band edge from r²SCAN to HSE06. Counted from the valence-band top, the runs put the level (+1/0) at 2.60 eV."], "on_the_method": {"known_error": "This sort of defect wasn't checked systematically, but donors' levels deeper than 0.1 eV were 0.4 eV from measured ones on average, and anion vacancies' 0.6 eV; formation energies were 0.5 eV off for Schottky and Frenkel pairs, nearly all in halides, and a like calculation of neutral oxygen vacancies was 0.8 eV off."}}, "run_times": {"this_property": ["Our DFT code, r²SCAN single point (20 atoms, 36 k-points): 16 s on 4 vCPUs (Intel Xeon).", "Our DFT code, HSE06 single point (20 atoms, 32 k-points): 1.9 min on 16 vCPUs (Intel Xeon).", "Our DFT code, r²SCAN single point with band energies (20 atoms, 72 k-points, bands at 4 k-points): 24 s on 4 vCPUs (Intel Xeon).", "Our DFT code, r²SCAN DFPT Γ-point phonons, permittivity and Born charges with their ground state (20 atoms, 75 k-points, further k-points of its own for the field's response): 82 s on 16 vCPUs (Intel Xeon).", "pydefect, finite-size charge corrections, 11 runs: 2 to 3 s each on 4 vCPUs (AMD EPYC), summing to 24 s.", "Its runs, timed or not, include those on the perfect crystal, and any on an element, but not those behind its hull of competing phases."]}}